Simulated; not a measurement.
{"material": "amorphous SiO₂/largely crystalline HfO₂ with an oxide layer of 50% Li and 50% U", "family": "dipole layers between amorphous silica and largely crystalline hafnia", "design": {"dopant": "Li", "codopant": "U", "share": 50}, "added_cations_1e14_per_cm2": {"Li": 3.63, "U": 3.63}, "method": "Learned potentials made this structure. NEP89 quenched the two films, and PET-MAD relaxed them, and then, with every mass set to 25 u, melted the middle of the stack at 5000 K, held it at 3200 K for 4.5 ps, cooled it to 1400 K in 9 ps and then to 100 K, and relaxed it. r²SCAN at 500 eV (PAW, Γ point, dipole correction) then relaxed it for up to 12 steps, towards 0.12 eV/Å. Atoms tagged 0 stayed where the potentials put them, and those tagged 2 moved as one body. The undoped stacks' and crystalline oxides' values were calculated beforehand in the DFT code, with the same PAW files. A threshold shift is the vacuum step of a blank, which is the same stack with a layer of HfO₂, less this stack's.", "check_against_measurements": "This method missed its check: for six elements, differences between mean shifts were 0.32 V off, where 0.25 was allowed and predicting no change gives 0.44. That supports a large change's direction, and not its size. The other quantities are unchecked. No measured shift was compared for Li. No measured shift was compared for U.", "limits": "There is no silicon channel, gate metal or fixed charge, and the layer was put at the interface by hand. The potentials have no explicit long-range electrostatics. PET-MAD's energies favour large dipoles more than r²SCAN's do, so it probably exaggerates differences between layers. The slab's free faces can set its gap. The melt's height is fixed by an assumed volume for each oxide, which the added thickness mostly repeats.", "note": "This is one small glass. Its step scatters from glass to glass by 0.6 to 1.2 V, depending on the layer, so only the mean of many is a prediction. A state's shares are as the DFT code divides it among the atoms, and another division would give other shares.", "zero_of_the_shifts": "The blank only adds HfO₂ to HfO₂, which should shift nothing, yet its vacuum step lies 0.26 ± 0.05 V from that of the stack with no layer, for an unknown cause. So the zero of these shifts is unsure by about that much, and those from the blank were mostly more negative than the measured ones.", "threshold_shift_of_all_cells_V": {"mean": -0.603, "standard_error": 0.077, "cells": 122, "mean_from_the_stack_with_no_layer": -0.338}, "r2SCAN": {"vacuum_step_hafnia_less_silica_eV": -1.105, "slab_gap_eV": 2.003, "highest_filled_state_shares": {"Si": 0.0, "O": 0.96, "Hf": 0.04, "Li": 0.0, "U": 0.0}, "lowest_empty_state_shares": {"Si": 0.0, "O": 0.09, "Hf": 0.0, "Li": 0.0, "U": 0.91}, "threshold_shift_V": -1.297, "largest_force_left_eV_per_angstrom": 0.74, "dopants": {"Li": {"effective_coordination_number": 3.65, "oxygen_bond_angstrom": 2.044, "share_of_its_oxygens_on_Si": 0.62, "share_of_its_oxygens_on_Hf": 0.38}, "U": {"effective_coordination_number": 4.85, "oxygen_bond_angstrom": 2.029, "share_of_its_oxygens_on_Si": 0.3, "share_of_its_oxygens_on_Hf": 0.45}}, "Si_O_Si_bridges": 42, "oxygens_on_one_Si": 12, "O_O_bonds": 0}, "structure_from_the_learned_potentials": {"cell_angstrom": [10.5, 10.5, 29.0], "elements": "Si O O O O O Si Si Si O O Si O O O O Si O Si O O Si Si O O O Si O O Si O O Si Si O Si O Si O O Si Si Si O O O O O Si O O O O O O O O O Si O O O Si O Si O Si O O O Si O Hf Hf Hf O O O O O O O O O O O O Hf Hf Hf O O Hf Hf Hf O Hf Hf O Hf Hf O O O O O Hf O O O Hf Hf O Hf O O O Hf O Hf O O O O O O O O Hf O O O O O O Hf Hf Hf O Hf O O O O O O O O O Li O O U O Li U O O U Li O O O U O Li", "tags": "1110001011101001010110000001010001111000110010010101001010110110100101012222112221122111111211222121212111221111211122122111122222122121222111221111111111111111111111", "positions_angstrom": [[0.263, 7.397, 12.079], [9.065, 5.046, 9.884], [4.264, 8.418, 12.363], [1.648, 9.165, 5.653], [3.771, 7.743, 5.276], [7.476, 1.032, 5.916], [0.373, 2.713, 12.669], [8.667, 5.42, 8.33], [0.201, 7.232, 15.31], [0.588, 1.1, 12.599], [7.562, 3.024, 10.094], [5.131, 8.196, 6.062], [0.912, 8.925, 11.931], [7.151, 5.95, 8.21], [3.136, 3.356, 7.219], [0.194, 7.013, 13.654], [9.757, 3.975, 6.307], [3.48, 2.938, 14.118], [4.71, 3.02, 7.191], [5.229, 3.364, 11.142], [1.998, 4.401, 9.385], [0.182, 9.459, 6.269], [2.316, 7.725, 5.972], [6.136, 0.165, 7.939], [9.752, 8.157, 5.932], [8.655, 4.036, 7.496], [6.038, 0.501, 6.379], [2.466, 1.567, 16.023], [9.465, 2.635, 5.502], [1.905, 4.841, 11.012], [4.958, 1.707, 6.253], [1.26, 6.576, 5.553], [10.224, 6.617, 6.117], [2.212, 2.91, 15.106], [1.403, 3.485, 11.718], [6.04, 2.488, 10.056], [9.981, 8.657, 15.604], [5.891, 5.716, 7.221], [1.317, 1.88, 8.52], [0.708, 3.971, 7.024], [6.359, 10.099, 9.477], [8.418, 4.061, 11.046], [0.189, 0.71, 8.679], [9.818, 6.382, 7.689], [5.337, 9.0, 10.028], [0.458, 9.828, 7.845], [9.933, 0.17, 5.554], [6.102, 0.921, 10.368], [9.016, 1.282, 6.27], [9.441, 3.214, 12.037], [6.062, 6.858, 6.047], [0.079, 0.321, 10.204], [9.345, 1.273, 7.89], [4.539, 5.926, 8.112], [3.425, 7.45, 9.935], [2.402, 7.455, 7.582], [9.297, 7.587, 11.341], [9.585, 5.311, 5.379], [0.096, 10.332, 11.746], [6.88, 0.007, 14.501], [4.741, 8.423, 7.633], [6.988, 8.437, 12.258], [8.264, 8.842, 11.352], [5.104, 2.772, 8.735], [4.693, 7.815, 10.933], [5.697, 9.625, 5.556], [1.774, 3.389, 8.089], [0.982, 6.166, 11.283], [5.662, 4.224, 6.621], [4.464, 9.268, 15.15], [3.788, 7.325, 8.389], [7.807, 9.412, 9.872], [4.254, 4.605, 23.285], [7.754, 9.857, 23.303], [6.004, 1.94, 22.188], [7.754, 0.825, 21.91], [1.523, 9.977, 18.44], [9.718, 6.09, 15.998], [6.006, 8.563, 23.672], [4.255, 3.352, 21.7], [7.758, 8.606, 21.717], [0.647, 2.057, 18.127], [0.353, 4.608, 17.821], [6.002, 5.752, 23.717], [6.001, 0.506, 23.724], [4.098, 5.025, 17.883], [6.003, 2.189, 20.088], [2.125, 5.617, 17.475], [4.368, 8.719, 19.528], [9.45, 6.061, 18.335], [6.112, 9.958, 19.792], [4.254, 0.824, 21.903], [8.32, 9.779, 15.779], [0.636, 3.495, 19.584], [4.253, 9.859, 23.3], [0.754, 0.826, 21.903], [0.754, 4.606, 23.29], [7.707, 3.56, 19.614], [4.256, 8.604, 21.716], [5.901, 1.0, 18.427], [7.752, 4.604, 23.288], [9.451, 4.721, 19.9], [2.504, 0.509, 23.721], [2.591, 7.846, 20.101], [9.443, 0.807, 16.255], [2.084, 4.225, 16.035], [2.506, 7.194, 22.197], [9.5, 3.313, 23.663], [9.449, 2.183, 20.066], [6.14, 5.876, 16.186], [4.082, 3.706, 19.582], [0.742, 8.582, 19.569], [9.507, 8.565, 23.673], [7.77, 8.784, 19.494], [9.421, 7.42, 20.049], [5.691, 1.64, 16.294], [7.754, 6.08, 21.905], [9.503, 1.943, 22.192], [7.453, 4.859, 12.044], [9.505, 7.196, 22.198], [2.506, 5.753, 23.718], [7.698, 2.111, 18.192], [4.726, 0.659, 12.975], [9.502, 9.88, 19.421], [2.457, 2.174, 20.009], [2.505, 3.313, 23.655], [0.749, 3.352, 21.706], [9.505, 0.508, 23.724], [2.504, 1.942, 22.186], [7.753, 3.353, 21.703], [5.347, 6.317, 13.788], [9.504, 5.753, 23.718], [0.756, 6.077, 21.904], [4.262, 2.332, 18.189], [0.754, 8.603, 21.716], [9.399, 1.008, 18.206], [0.754, 9.86, 23.299], [6.005, 7.195, 22.196], [6.003, 3.311, 23.657], [2.516, 1.159, 18.032], [5.91, 4.711, 19.704], [0.744, 3.03, 14.25], [4.255, 6.078, 21.899], [2.504, 8.565, 23.67], [2.291, 4.733, 19.5], [7.777, 4.836, 17.989], [9.043, 10.041, 12.137], [5.491, 6.408, 11.015], [1.735, 7.041, 15.905], [0.009, 4.27, 15.903], [3.362, 5.121, 11.605], [7.248, 8.058, 15.077], [5.098, 1.435, 14.549], [7.826, 7.401, 18.004], [3.21, 8.343, 16.314], [5.733, 8.6, 13.882], [7.538, 10.055, 17.665], [6.015, 3.308, 13.824], [5.953, 6.105, 17.999], [4.38, 5.056, 9.955], [0.77, 7.066, 18.293], [4.125, 10.324, 18.294], [5.992, 7.409, 19.959], [5.376, 4.799, 12.618], [4.384, 7.615, 17.844], [7.886, 6.307, 15.438]]}, "structure_after_r2SCAN": {"cell_angstrom": [10.5, 10.5, 29.0], "elements": "Si O O O O O Si Si Si O O Si O O O O Si O Si O O Si Si O O O Si O O Si O O Si Si O Si O Si O O Si Si Si O O O O O Si O O O O O O O O O Si O O O Si O Si O Si O O O Si O Hf Hf Hf O O O O O O O O O O O O Hf Hf Hf O O Hf Hf Hf O Hf Hf O Hf Hf O O O O O Hf O O O Hf Hf O Hf O O O Hf O Hf O O O O O O O O Hf O O O O O O Hf Hf Hf O Hf O O O O O O O O O Li O O U O Li U O O U Li O O O U O Li", "tags": "1110001011101001010110000001010001111000110010010101001010110110100101012222112221122111111211222121212111221111211122122111122222122121222111221111111111111111111111", "positions_angstrom": [[0.116, 7.543, 11.94], [9.056, 5.056, 9.875], [4.143, 8.347, 12.414], [1.648, 9.165, 5.653], [3.771, 7.743, 5.276], [7.476, 1.032, 5.916], [0.268, 2.86, 12.555], [8.667, 5.42, 8.33], [-0.265, 7.827, 15.035], [0.529, 1.248, 12.612], [7.484, 3.046, 10.021], [5.131, 8.196, 6.062], [0.833, 9.043, 11.892], [7.151, 5.95, 8.21], [3.136, 3.356, 7.219], [-0.146, 7.233, 13.499], [9.757, 3.975, 6.307], [3.312, 3.642, 14.056], [4.71, 3.02, 7.191], [5.109, 3.472, 11.061], [2.024, 4.473, 9.324], [0.182, 9.459, 6.269], [2.316, 7.725, 5.972], [6.136, 0.165, 7.939], [9.752, 8.157, 5.932], [8.655, 4.036, 7.496], [6.038, 0.501, 6.379], [2.122, 2.159, 15.752], [9.465, 2.635, 5.502], [1.82, 4.97, 10.939], [4.958, 1.707, 6.253], [1.26, 6.576, 5.553], [10.224, 6.617, 6.117], [1.959, 3.578, 14.932], [1.268, 3.584, 11.54], [5.968, 2.523, 10.083], [9.666, 9.34, 15.139], [5.891, 5.716, 7.221], [1.317, 1.88, 8.52], [0.708, 3.971, 7.024], [6.276, 10.167, 9.493], [8.333, 4.07, 10.97], [0.189, 0.71, 8.679], [9.818, 6.382, 7.689], [5.248, 9.076, 10.057], [0.458, 9.828, 7.845], [9.933, 0.17, 5.554], [5.985, 0.966, 10.417], [9.016, 1.282, 6.27], [9.308, 3.196, 11.936], [6.062, 6.858, 6.047], [0.036, 0.41, 10.213], [9.345, 1.273, 7.89], [4.539, 5.926, 8.112], [3.398, 7.49, 9.924], [2.402, 7.455, 7.582], [9.176, 7.758, 11.19], [9.585, 5.311, 5.379], [0.032, 10.464, 11.762], [6.412, 0.32, 14.157], [4.741, 8.423, 7.633], [6.841, 8.674, 12.231], [8.145, 9.002, 11.347], [5.104, 2.772, 8.735], [4.639, 7.865, 10.94], [5.697, 9.625, 5.556], [1.774, 3.389, 8.089], [0.875, 6.289, 11.22], [5.662, 4.224, 6.621], [4.093, 9.81, 14.816], [3.788, 7.325, 8.389], [7.741, 9.551, 9.852], [3.59, 5.457, 22.972], [7.09, 10.71, 22.99], [5.34, 2.793, 21.875], [7.09, 1.678, 21.598], [0.736, 10.799, 18.094], [9.17, 6.805, 15.777], [5.342, 9.415, 23.359], [3.591, 4.204, 21.387], [7.094, 9.459, 21.405], [0.035, 2.876, 17.791], [-0.168, 5.415, 17.539], [5.338, 6.605, 23.404], [5.337, 1.359, 23.411], [3.618, 5.656, 17.536], [5.327, 3.051, 19.754], [1.635, 6.403, 17.246], [3.683, 9.487, 19.268], [8.848, 6.843, 17.975], [5.517, 10.75, 19.4], [3.59, 1.677, 21.59], [8.016, 10.476, 15.405], [0.031, 4.294, 19.258], [3.59, 10.712, 22.987], [0.09, 1.678, 21.591], [0.09, 5.459, 22.977], [7.101, 4.323, 19.256], [3.592, 9.457, 21.403], [5.238, 1.774, 18.116], [7.089, 5.457, 22.975], [8.783, 5.509, 19.505], [1.84, 1.361, 23.408], [1.897, 8.691, 19.833], [8.98, 1.571, 15.931], [1.646, 4.855, 15.87], [1.842, 8.047, 21.884], [8.837, 4.165, 23.35], [8.82, 3.007, 19.726], [5.22, 7.3, 15.915], [3.503, 4.421, 19.279], [0.064, 9.381, 19.27], [8.843, 9.418, 23.36], [7.17, 9.566, 19.182], [8.781, 8.213, 19.717], [5.182, 1.918, 16.032], [7.091, 6.933, 21.592], [8.839, 2.796, 21.879], [7.351, 4.865, 11.947], [8.842, 8.048, 21.885], [1.842, 6.606, 23.405], [7.07, 2.802, 17.895], [3.977, 1.222, 12.687], [8.861, 10.716, 19.291], [1.835, 2.971, 19.689], [1.841, 4.166, 23.343], [0.086, 4.205, 21.393], [8.841, 1.361, 23.412], [1.84, 2.794, 21.873], [7.09, 4.206, 21.39], [5.874, 6.356, 13.785], [8.84, 6.606, 23.405], [0.092, 6.93, 21.591], [3.65, 3.061, 17.854], [0.091, 9.456, 21.403], [8.813, 1.723, 17.914], [0.09, 10.712, 22.986], [5.341, 8.048, 21.883], [5.339, 4.163, 23.344], [1.864, 1.901, 17.744], [5.32, 5.567, 19.416], [0.554, 3.478, 14.031], [3.592, 6.93, 21.586], [1.84, 9.418, 23.357], [1.753, 5.516, 19.209], [7.065, 5.576, 17.528], [8.97, 10.181, 12.137], [5.486, 6.487, 11.037], [1.256, 7.686, 15.666], [-0.364, 4.85, 15.7], [3.275, 5.253, 11.525], [7.141, 8.554, 14.984], [4.52, 1.667, 14.309], [7.126, 8.087, 17.764], [2.724, 9.001, 15.956], [5.546, 8.751, 13.93], [7.241, 10.677, 17.305], [5.842, 3.33, 13.656], [5.28, 6.898, 17.76], [4.152, 4.764, 9.811], [0.14, 7.853, 17.995], [3.427, 11.058, 18.055], [5.324, 8.25, 19.659], [5.319, 4.922, 12.547], [3.47, 8.212, 17.705], [7.279, 6.584, 15.245]]}, "run_times": ["melt and quench of 2 cells with the learned potential PET-MAD, 64 runs (166 atoms): 2,204 to 5,526 s each on 4 vCPUs (AMD EPYC, Intel Xeon).", "r²SCAN relaxation, 127 runs (166 atoms): 460 to 5,782 s each on 16 vCPUs (AMD EPYC, Intel Xeon).", "HSE06 single point, 4 runs (166 atoms): 668 to 1,312 s each on 16 vCPUs (AMD EPYC, Intel Xeon)."]}